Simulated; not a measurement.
{"formula": "Hf2ZrGeO8", "space_group": "I-42m", "property": "elastic stiffness", "method": {"name": "r²SCAN, from the stresses under strains of about 1% with the atoms relaxed, at 0 K", "program": "dft", "known_error": "In our tests of r²SCAN on semiconductors and insulators without moments, the bulk modulus was typically 6% from the measured one (167 crystals), and the shear modulus 4%, mostly too high (57)."}, "notes": ["The constants are the independent ones, in Voigt's notation, with x along a and y in the plane of a and b.", "The first three moduli are a polycrystal's, as Hill's means of Reuss's and Voigt's bounds, and they give the sound speeds and the Debye temperature. The hydrostatic bulk modulus is a single crystal's, in the limit of zero pressure. The minimum conductivity is Cahill's estimate of what vibrations alone would carry in the same solid fully disordered, at high temperature, and isn't the crystal's.", "An elastically stable crystal can still have unstable vibrations.", "The values leave out spin–orbit coupling.", "The remaining notes are on the crystal's structure and ground state.", "The gap in r²SCAN is typically 20 to 30% too narrow, by our tests."], "caution": "Some of these results are doubtful; see the notes after them.", "structure": {"cell": {"a": 4.993, "c": 10.47}, "sites": [["Hf", "4d", 0, 0.5, 0.25], ["Zr", "2a", 0, 0, 0], ["Ge", "2b", 0, 0, 0.5], ["O", "8i", 0.1974, 0.1974, 0.1604], ["O", "8i", 0.2137, 0.2137, 0.4108]], "relaxed_in": "r²SCAN", "starting_structure": "a calculated one, made by putting other elements into a structure from the Materials Project or the Crystallography Open Database and relaxing it with the learned potential PET-OMat"}, "values": {"bulk_modulus_GPa": 224, "shear_modulus_GPa": 44.8, "young_modulus_GPa": 126, "poisson_ratio": 0.41, "elastically_stable": true, "elastic_constants_GPa": {"C11": 387, "C12": 221, "C13": 120, "C33": 346, "C44": 10.3, "C66": 95.5}, "density_g_per_cm3": 8.26, "hydrostatic_bulk_modulus_GPa": 221, "bulk_modulus_bounds_GPa": [221, 227], "shear_modulus_bounds_GPa": [22.4, 67.2], "universal_anisotropy_index": 10, "bulk_over_shear_modulus": 5.01, "young_moduli_along_x_y_z_GPa": [252, 252, 298], "linear_compressibilities_along_x_y_z_per_TPa": [1.24, 1.24, 2.03], "longitudinal_sound_speed_km_per_s": 5.86, "transverse_sound_speed_km_per_s": 2.33, "mean_sound_speed_km_per_s": 2.64, "debye_temperature_K": 355, "minimum_lattice_thermal_conductivity_W_per_m_K": 1.2}, "ground_state": {"method": "r²SCAN", "program": "dft", "energy_above_hull_meV_per_atom": 11, "magnetic_order": "none"}, "notes_on_the_results": {"notes": ["The crystal is so anisotropic that its polycrystal's shear modulus, and what follows from that, is only a rough guide."]}, "run_times": {"this_property": ["r²SCAN relaxation in a fixed cell for the elastic constants, 5 runs (12 atoms, 128 k-points): from 10 s (2 steps) to 1.7 min (6 steps) on 4 vCPUs, summing to 5.0 min."]}}